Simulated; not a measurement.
{"formula": "Zr2TiNi2", "space_group": "Immm", "property": "relaxed structure and formation energy", "method": {"name": "r²SCAN", "program": "dft", "known_error": "On alloys and other crystals with few anions or none in our tests, it missed measured formation enthalpies by 0.05 eV per atom and volumes by 1.5% on average. Its competing phases and elements may have used any of our builds. Put on one zero, their energies agreed within 0.13 meV per atom in nine of ten, but about one magnetic run in fifty ended in another state."}, "notes": ["A learned potential took the relaxation's first steps, and DFT finished it. No distortion of lower symmetry was looked for, except any that an order of spins or orbitals brings, so the crystal may be unstable against one.", "The hull is built from a list of measured and predicted phases of these elements, in the same method. Most of those were relaxed by a learned potential and then loosely by DFT, which in a few left the potential's cell as it was.", "In our tests the cohesive energies of 22 transition metals missed by 0.4 eV per atom on average, and a compound carries its elements' errors in proportion.", "The states at the Fermi level are averaged over about 0.1 eV.", "The formation energy is relative to ω-Zr (lower in r²SCAN than its usual form), ω-Ti (lower in r²SCAN than its usual form) and ferromagnetic fcc Ni.", "Our list of phases has no other structure of this formula, so none was compared."], "structure": {"cell": {"a": 3.823, "b": 5.235, "c": 8.386}, "sites": [["Zr", "4i", 0, 0, 0.2983], ["Ti", "2b", 0, 0.5, 0.5], ["Ni", "4g", 0, 0.2729, 0]], "relaxed_in": "r²SCAN", "before_relaxation": {"source": "a calculated one from the Alexandria database", "space_group": "Immm", "cell": {"a": 3.897, "b": 5.229, "c": 8.361}, "sites": [["Zr", "4i", 0, 0, 0.298], ["Ti", "2b", 0, 0.5, 0.5], ["Ni", "4g", 0, 0.2718, 0]]}}, "values": {"formation_energy_eV_per_atom": -0.307, "energy_above_hull_meV_per_atom": 63, "cohesive_energy_eV_per_atom": 5.38, "band_gap_eV": 0.0, "states_at_fermi_level_per_eV_per_atom": 1.21, "unenhanced_sommerfeld_coefficient_mJ_per_K2_per_mol_of_atoms": 2.85, "density_g_per_cm3": 6.88, "volume_Å3_per_atom": 16.78, "magnetic_order": "none", "dimensions_of_bonding": 3, "is_polar": false, "nearest_neighbours_Å": {"Ni–Ni": 2.38, "Ti–Ni": 2.39, "Zr–Ni": 2.82}, "neighbours": {"Zr": "6 Ni (4 at 2.82 and 2 at 2.88 Å), 4 Ti (2 at 3.12 and 2 at 3.15 Å) and 5 Zr (4 at 3.34 and 1 at 3.38 Å)", "Ti": "4 Ni at 2.39 Å and 8 Zr (4 at 3.12 and 4 at 3.15 Å) [icosahedron]", "Ni": "2 Ni at 2.38 and 2.86 Å, 2 Ti at 2.39 Å and 6 Zr (4 at 2.82 and 2 at 2.88 Å)"}, "shortest_distances_of_other_pairs_Å": {"Ti–Ti": 3.82}, "lowest_mixture_of_other_formulas": [{"formula": "ZrTiNi", "space_group": "Pnma", "share_of_atoms": 0.6, "formation_energy_eV_per_atom": -0.313, "structure_is_by_analogy": true}, {"formula": "ZrNi", "space_group": "Cmcm", "share_of_atoms": 0.4, "formation_energy_eV_per_atom": -0.456, "structure_is_from": "the Materials Project"}], "energy_above_that_mixture_meV_per_atom": 63}, "notes_on_the_results": {"notes": ["No lower state came from starting with parallel or opposed spins."]}, "run_times": {"relaxation_and_ground_state": ["The learned potential PET-OMat, first guess at the structure, which DFT may not use (5 atoms): 8 s on 4 vCPUs (AMD EPYC).", "r²SCAN single point, 11 runs: from 6 s (5 atoms, 432 k-points, light settings) to 35 s (5 atoms, 432 k-points, spin-polarised, light settings) on 4 vCPUs (Intel Xeon), summing to 2.9 min.", "r²SCAN relaxation (5 atoms, 480 k-points, 6 steps): 15 s on 4 vCPUs (Intel Xeon).", "r²SCAN relaxation (5 atoms, 1,080 k-points, 5 steps): 11 s on 16 vCPUs (Intel Xeon).", "r²SCAN single point with band energies (5 atoms, 576 k-points, bands at 408 k-points): 18 s on 4 vCPUs (Intel Xeon).", "Together these used 17 vCPU-minutes."]}}